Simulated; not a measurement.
{"formula": "Ti3InC2", "space_group": "P6_3/mmc", "property": "relaxed structure and formation energy", "method": {"name": "r²SCAN", "program": "dft", "known_error": "On alloys and other crystals with few anions or none in our tests, it missed measured formation enthalpies by 0.05 eV per atom and volumes by 1.5% on average. Its competing phases and elements may have used any of our builds. Put on one zero, their energies agreed within 0.13 meV per atom in nine of ten, but about one magnetic run in fifty ended in another state."}, "notes": ["A learned potential took the relaxation's first steps, and DFT finished it. No distortion of lower symmetry was looked for, except any that an order of spins or orbitals brings, so the crystal may be unstable against one.", "The hull is built from a list of measured and predicted phases of these elements, in the same method. Most of those were relaxed by a learned potential and then loosely by DFT, which in a few left the potential's cell as it was.", "In our tests the cohesive energies of 22 transition metals missed by 0.4 eV per atom on average, and a compound carries its elements' errors in proportion.", "The states at the Fermi level are averaged over about 0.1 eV.", "A label such as Ti1 counts that element's sites, in the structure's order.", "The formation energy is relative to ω-Ti (lower in r²SCAN than its usual form), tetragonal In and graphite.", "Our list of phases has no other structure of this formula, so none was compared."], "values": {"formation_energy_eV_per_atom": -0.887, "energy_above_hull_meV_per_atom": 0, "cohesive_energy_eV_per_atom": 6.17, "band_gap_eV": 0.0, "states_at_fermi_level_per_eV_per_atom": 0.27, "unenhanced_sommerfeld_coefficient_mJ_per_K2_per_mol_of_atoms": 0.65, "density_g_per_cm3": 5.84, "volume_Å3_per_atom": 13.39, "magnetic_order": "none", "dimensions_of_bonding": 3, "is_polar": false, "nearest_neighbours_Å": {"Ti–C": 2.08, "Ti–In": 3.03}, "neighbours": {"Ti1": "6 C at 2.22 Å and 12 Ti (6 at 2.94 and 6 at 3.12 Å) [TiC₆ octahedron]", "Ti2": "3 C at 2.08 Å, 9 Ti (3 at 2.94 and 6 at 3.12 Å) and 3 In at 3.03 Å", "In": "6 Ti at 3.03 Å and 6 In at 3.12 Å [anticuboctahedron]", "C": "6 Ti (3 at 2.08 and 3 at 2.22 Å) [CTi₆ octahedron, angles 87 to 97°]"}, "lowest_mixture_of_other_formulas": [{"formula": "Ti5In2C3", "space_group": "R-3m", "share_of_atoms": 0.833, "formation_energy_eV_per_atom": -0.849, "structure_is_by_analogy": true}, {"formula": "TiC", "space_group": "Fm-3m", "share_of_atoms": 0.167, "formation_energy_eV_per_atom": -0.98, "structure_is_from": "the Materials Project"}], "energy_above_that_mixture_meV_per_atom": -16}, "structure": {"cell": {"a": 3.118, "c": 19.08}, "sites": [["Ti", "2a", 0, 0, 0], ["Ti", "4f", "1/3", "2/3", 0.122], ["In", "2b", 0, 0, 0.25], ["C", "4f", "1/3", "2/3", 0.5677]], "relaxed_in": "r²SCAN", "before_relaxation": {"source": "a calculated one, made by putting other elements into a structure from the Materials Project or the Crystallography Open Database and relaxing it with the learned potential PET-OMat", "space_group": "P6_3/mmc", "cell": {"a": 3.13, "c": 19.134}, "sites": [["Ti", "2a", 0, 0, 0], ["Ti", "4f", "1/3", "2/3", 0.1218], ["In", "2b", 0, 0, 0.25], ["C", "4f", "1/3", "2/3", 0.5674]]}}, "notes_on_the_results": {"notes": ["Through its 6 C, Ti1 shares edges with 12 Ti, and corners with 6 Ti (Ti–C–Ti 174°). Through its 3 C, Ti2 shares edges with 3 Ti, and corners with 9 Ti (Ti–C–Ti 97 to 174°). That count leaves out In.", "The relaxed crystal is itself among the listed phases, one built by analogy with a form of Ti₃AlC₂.", "No lower state came from starting with parallel spins.", "Its electrons could fill whole bands, but these overlap the next by at least 1.88 eV."]}, "run_times": {"relaxation_and_ground_state": ["The learned potential PET-MAD, first guess at the structure, which DFT may not use (12 atoms): 16 s on 4 vCPUs (Intel Xeon).", "r²SCAN single point, 5 runs (12 atoms): from 7 s (768 k-points) to 15 s (242 k-points, spin-polarised, light settings) on 4 vCPUs, summing to 50 s.", "r²SCAN relaxation (12 atoms, 288 k-points, 5 steps): 20 s on 4 vCPUs (Intel Xeon 6975P-C).", "r²SCAN single point with band energies (12 atoms, 338 k-points, bands at 153 k-points): 25 s on 4 vCPUs (Intel Xeon 6975P-C).", "Together these used 7.4 vCPU-minutes."]}}